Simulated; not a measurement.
{"formula": "KTiS2", "space_group": "R-3m", "property": "band gap", "method": {"name": "HSE06, without phonons or spin–orbit coupling", "program": "dft", "known_error": "In our tests on 44 magnetic insulators of 3d metals, HSE06 missed the measured gap, mostly an edge of absorption, by 0.7 eV on average, and was usually too wide."}, "notes": ["Whether the gap is direct is judged in the zone of the magnetic cell, which is twice as large as the crystal's primitive cell and folds its bands.", "HSE06 can hold up moments and open a false gap in a compound that is really a metal, as many with one d electron or a mixed valence are.", "The remaining notes are on the crystal's structure and ground state.", "Without a U, r²SCAN can turn an insulating sulfide or selenide with moments into a metal, as r²SCAN did GaV₄S₈ in our tests, though most such metals had no gap in HSE06 either.", "r²SCAN can give a metal moments that are too large, or that the real one lacks, and can choose the wrong order."], "caution": "Some of these results are doubtful; see the notes after them.", "structure": {"cell": {"a": 3.655, "c": 21.752}, "sites": [["K", "3a", 0, 0, 0], ["Ti", "3b", 0, 0, 0.5], ["S", "6c", 0, 0, 0.2296]], "relaxed_in": "r²SCAN", "starting_structure": "a calculated one from the Materials Project"}, "values": {"band_gap_eV": 1.86, "gap_type": "indirect", "least_direct_gap_eV": 1.97, "sizes_of_the_largest_moments_within_atomic_spheres_μB": {"Ti": 0.82}}, "ground_state": {"method": "r²SCAN", "program": "dft", "energy_above_hull_meV_per_atom": 34, "band_gap_eV": 0.0, "magnetic_order": "antiferromagnetic", "kind_of_order_is_decided_in_this_method": false}, "notes_on_the_results": {"notes": ["HSE06's state is the lower of two that were found with the d or f orbitals filled differently, by 73 meV per atom.", "The structure was relaxed as a metal's, since r²SCAN leaves it no gap.", "The remaining notes are on the crystal's structure and ground state.", "The magnetic order is undecided, since the lowest states are too close to rank with confidence.", "The Ti ions lie on a symmetry axis and, by a rough count from the net moment, may have their d level partly filled, and no run started from a Jahn–Teller distortion that alternates from ion to ion. So r²SCAN could have missed a gap that needs such a distortion, or an order of the orbitals or charges."]}, "run_times": {"this_property": ["HSE06 single point with band energies, 5 runs (8 atoms, 121 k-points, spin-polarised): from 3.0 min (bands at 3 k-points) to 12 min (bands at 19 k-points) on 16 vCPUs (AMD EPYC), summing to 40 min.", "PBEsol+U single point, 2 runs (8 atoms, 16 k-points, spin-polarised): 5 to 6 s each on 4 vCPUs (AMD EPYC).", "PBEsol+U search for the lowest filling of the orbitals (8 atoms, 16 k-points, spin-polarised, light settings): 15 s on 4 vCPUs (AMD EPYC).", "Together these used 11 vCPU-hours."]}}